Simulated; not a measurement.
{"series": "on β-Si₃N₄(0001) with 6.0 NH₂ and 6.0 NH per nm²: first M(NMe₂)₄ binds at N–H and loses NMe₂ as HNMe₂; and in this step the grafted group loses NMe₂ as HNMe₂ to another N–H", "what_changes": "the central atom M", "about": "These values are gathered from the members' own records, and the series may have further members that aren't given here. A pair of members is compared in the methods that have both. The methods disagree on it if two put it in opposite orders, each by more than any stated margin, and it's otherwise too close to tell if one is within that margin. Signs are counted likewise. A percentage is null where the mean size is within the margin. Agreement between methods doesn't show that they're right.", "quantities": [{"quantity": "the barrier from the lowest earlier minimum on the surface to the saddle, in eV", "methods_and_checks": ["Plane-wave PAW DFT on slabs in VASP 6.6.1, with no zero-point terms. A learned potential proposed the structures, r²SCAN+rVV10 converged them, and any other method is a single point on those. This sort of step missed our check against measurements. Against 4 measured apparent activation energies, of silanes with silica's OH and of water with Al–CH₃, with zero-point terms added, r²SCAN+rVV10 was off by 0.27 eV on average (31% of their mean size), and too low in 2. On the same structures the error was 0.26 eV (30%) in HSE06-D3(BJ), 0.28 eV (33%) in rev-vdW-DF2, 0.48 eV (56%) in RPBE. Of 5 differences over 0.3 eV between those cases, r²SCAN+rVV10 had the right sign in 3, and was off by 0.45 eV (55%) on average. One reference was measured in supercritical CO₂, and one is our slope through two measured rates. No barrier of a metal precursor, or on a nitride, was checked. As a rough test of energies, one molecule's ligand exchanges in r²SCAN+rVV10 released this share of a whole cycle's measured heat, which includes the film's condensation: 72% for Al₂O₃. These checks, and any counts of repeated searches, are from calculations in our DFT code, another code. On our DFT code's structures for 81 cases, VASP's barriers and energies differed from that code's by a mean 0.016 eV in r²SCAN+rVV10 (1.4% of their mean size), by 0.009 eV or less in HSE06-D3(BJ) and RPBE (under 1%), and by 0.031 eV in rev-vdW-DF2 (3%). In the 38 quickest of 64 cases that were repeated whole, r²SCAN+rVV10's values differed by a median 0.013 eV (1%). But three of those searches ended with another path or site, and had values up to fourfold, or 1.5 eV, apart. RPBE has no dispersion term, so can put a state that dispersion binds, as it does a large adsorbed molecule, far too high. The methods' agreement is therefore also counted without it. A value “on a cluster” is a hybrid's on the slab, corrected to the named method on a cluster that is cut from it, and so isn't independent of that hybrid's."], "members": [{"member": "Sn", "note": "Its own record lists a doubt. Its step draws two distant sites together, and its energies may be far lower at a closer pair.", "r²SCAN+rVV10": 1.15, "CCSD(T) on a cluster": 1.43, "HSE06-D3(BJ)": 1.29, "rev-vdW-DF2": 1.09, "RPBE": 1.32, "ωB97M-V on a cluster": 1.44}, {"member": "Ti", "note": "Its own record lists a doubt. Its step draws two distant sites together, and its energies may be far lower at a closer pair.", "r²SCAN+rVV10": 1.15, "HSE06-D3(BJ)": 1.24, "rev-vdW-DF2": 1.11, "RPBE": 1.53, "ωB97M-V on a cluster": 1.29}, {"member": "Zr", "note": "Its own record lists a doubt. Its step draws two distant sites together, and its energies may be far lower at a closer pair.", "r²SCAN+rVV10": 0.65, "HSE06-D3(BJ)": 0.7, "rev-vdW-DF2": 0.62, "RPBE": 0.78, "ωB97M-V on a cluster": 0.78}], "agreement": {"margin": 0.03, "all methods but CCSD(T) on a cluster and RPBE and ωB97M-V on a cluster": {"on_each_member's_sign": {"agree": 3, "disagree": 0}, "on_each_pair's_order": {"agree": 2, "disagree": 0, "too_close_to_tell": 1}}, "all methods": {"on_each_member's_sign": {"agree": 3, "disagree": 0}, "on_each_pair's_order": {"agree": 2, "disagree": 1}}, "HSE06-D3(BJ) against r²SCAN+rVV10": {"on_each_member's_sign": {"agree": 3, "disagree": 0}, "on_each_pair's_order": {"agree": 2, "disagree": 0, "too_close_to_tell": 1}, "mean_difference": 0.0933, "mean_absolute_difference_as_percent_of_the_mean_size": 9.5, "mean_absolute_difference_in_changes_between_members_as_percent_of_their_mean_size": 18.0}, "rev-vdW-DF2 against r²SCAN+rVV10": {"on_each_member's_sign": {"agree": 3, "disagree": 0}, "on_each_pair's_order": {"agree": 2, "disagree": 0, "too_close_to_tell": 1}, "mean_difference": -0.0433, "mean_absolute_difference_as_percent_of_the_mean_size": 4.4, "mean_absolute_difference_in_changes_between_members_as_percent_of_their_mean_size": 6.0}, "RPBE against r²SCAN+rVV10": {"on_each_member's_sign": {"agree": 3, "disagree": 0}, "on_each_pair's_order": {"agree": 2, "disagree": 0, "too_close_to_tell": 1}, "mean_difference": 0.227, "mean_absolute_difference_as_percent_of_the_mean_size": 23.1, "mean_absolute_difference_in_changes_between_members_as_percent_of_their_mean_size": 50.0}, "ωB97M-V on a cluster against r²SCAN+rVV10": {"on_each_member's_sign": {"agree": 3, "disagree": 0}, "on_each_pair's_order": {"agree": 2, "disagree": 0, "too_close_to_tell": 1}, "mean_difference": 0.187, "mean_absolute_difference_as_percent_of_the_mean_size": 19.0, "mean_absolute_difference_in_changes_between_members_as_percent_of_their_mean_size": 32.0}}}, {"quantity": "the largest rise on the whole way from the reactants to the products, any desorption included, in eV", "methods_and_checks": ["Plane-wave PAW DFT on slabs in VASP 6.6.1, with no zero-point terms. A learned potential proposed the structures, r²SCAN+rVV10 converged them, and any other method is a single point on those. This sort of step missed our check against measurements. Against 4 measured apparent activation energies, of silanes with silica's OH and of water with Al–CH₃, with zero-point terms added, r²SCAN+rVV10 was off by 0.27 eV on average (31% of their mean size), and too low in 2. On the same structures the error was 0.26 eV (30%) in HSE06-D3(BJ), 0.28 eV (33%) in rev-vdW-DF2, 0.48 eV (56%) in RPBE. Of 5 differences over 0.3 eV between those cases, r²SCAN+rVV10 had the right sign in 3, and was off by 0.45 eV (55%) on average. One reference was measured in supercritical CO₂, and one is our slope through two measured rates. No barrier of a metal precursor, or on a nitride, was checked. As a rough test of energies, one molecule's ligand exchanges in r²SCAN+rVV10 released this share of a whole cycle's measured heat, which includes the film's condensation: 72% for Al₂O₃. These checks, and any counts of repeated searches, are from calculations in our DFT code, another code. On our DFT code's structures for 81 cases, VASP's barriers and energies differed from that code's by a mean 0.016 eV in r²SCAN+rVV10 (1.4% of their mean size), by 0.009 eV or less in HSE06-D3(BJ) and RPBE (under 1%), and by 0.031 eV in rev-vdW-DF2 (3%). In the 38 quickest of 64 cases that were repeated whole, r²SCAN+rVV10's values differed by a median 0.013 eV (1%). But three of those searches ended with another path or site, and had values up to fourfold, or 1.5 eV, apart. RPBE has no dispersion term, so can put a state that dispersion binds, as it does a large adsorbed molecule, far too high. The methods' agreement is therefore also counted without it. A value “on a cluster” is a hybrid's on the slab, corrected to the named method on a cluster that is cut from it, and so isn't independent of that hybrid's."], "members": [{"member": "Sn", "note": "Its own record lists a doubt. Its step draws two distant sites together, and its energies may be far lower at a closer pair.", "r²SCAN+rVV10": 1.15, "CCSD(T) on a cluster": 1.43, "HSE06-D3(BJ)": 1.29, "rev-vdW-DF2": 1.09, "RPBE": 1.32, "ωB97M-V on a cluster": 1.44}, {"member": "Ti", "note": "Its own record lists a doubt. Its step draws two distant sites together, and its energies may be far lower at a closer pair.", "r²SCAN+rVV10": 1.15, "HSE06-D3(BJ)": 1.24, "rev-vdW-DF2": 1.11, "RPBE": 1.53, "ωB97M-V on a cluster": 1.29}, {"member": "Zr", "note": "Its own record lists a doubt. Its step draws two distant sites together, and its energies may be far lower at a closer pair.", "r²SCAN+rVV10": 0.74, "HSE06-D3(BJ)": 0.7, "rev-vdW-DF2": 0.65, "RPBE": 0.78, "ωB97M-V on a cluster": 0.78}], "agreement": {"margin": 0.03, "all methods but CCSD(T) on a cluster and RPBE and ωB97M-V on a cluster": {"on_each_member's_sign": {"agree": 3, "disagree": 0}, "on_each_pair's_order": {"agree": 2, "disagree": 0, "too_close_to_tell": 1}}, "all methods": {"on_each_member's_sign": {"agree": 3, "disagree": 0}, "on_each_pair's_order": {"agree": 2, "disagree": 1}}, "HSE06-D3(BJ) against r²SCAN+rVV10": {"on_each_member's_sign": {"agree": 3, "disagree": 0}, "on_each_pair's_order": {"agree": 2, "disagree": 0, "too_close_to_tell": 1}, "mean_difference": 0.0633, "mean_absolute_difference_as_percent_of_the_mean_size": 8.9, "mean_absolute_difference_in_changes_between_members_as_percent_of_their_mean_size": 43.9}, "rev-vdW-DF2 against r²SCAN+rVV10": {"on_each_member's_sign": {"agree": 3, "disagree": 0}, "on_each_pair's_order": {"agree": 2, "disagree": 0, "too_close_to_tell": 1}, "mean_difference": -0.0633, "mean_absolute_difference_as_percent_of_the_mean_size": 6.2, "mean_absolute_difference_in_changes_between_members_as_percent_of_their_mean_size": 12.2}, "RPBE against r²SCAN+rVV10": {"on_each_member's_sign": {"agree": 3, "disagree": 0}, "on_each_pair's_order": {"agree": 2, "disagree": 0, "too_close_to_tell": 1}, "mean_difference": 0.197, "mean_absolute_difference_as_percent_of_the_mean_size": 19.4, "mean_absolute_difference_in_changes_between_members_as_percent_of_their_mean_size": 82.9}, "ωB97M-V on a cluster against r²SCAN+rVV10": {"on_each_member's_sign": {"agree": 3, "disagree": 0}, "on_each_pair's_order": {"agree": 2, "disagree": 0, "too_close_to_tell": 1}, "mean_difference": 0.157, "mean_absolute_difference_as_percent_of_the_mean_size": 15.5, "mean_absolute_difference_in_changes_between_members_as_percent_of_their_mean_size": 61.0}}}, {"quantity": "the reaction energy, in eV", "methods_and_checks": ["Plane-wave PAW DFT on slabs in VASP 6.6.1, with no zero-point terms. A learned potential proposed the structures, r²SCAN+rVV10 converged them, and any other method is a single point on those. This sort of step missed our check against measurements. Against 4 measured apparent activation energies, of silanes with silica's OH and of water with Al–CH₃, with zero-point terms added, r²SCAN+rVV10 was off by 0.27 eV on average (31% of their mean size), and too low in 2. On the same structures the error was 0.26 eV (30%) in HSE06-D3(BJ), 0.28 eV (33%) in rev-vdW-DF2, 0.48 eV (56%) in RPBE. Of 5 differences over 0.3 eV between those cases, r²SCAN+rVV10 had the right sign in 3, and was off by 0.45 eV (55%) on average. One reference was measured in supercritical CO₂, and one is our slope through two measured rates. No barrier of a metal precursor, or on a nitride, was checked. As a rough test of energies, one molecule's ligand exchanges in r²SCAN+rVV10 released this share of a whole cycle's measured heat, which includes the film's condensation: 72% for Al₂O₃. These checks, and any counts of repeated searches, are from calculations in our DFT code, another code. On our DFT code's structures for 81 cases, VASP's barriers and energies differed from that code's by a mean 0.016 eV in r²SCAN+rVV10 (1.4% of their mean size), by 0.009 eV or less in HSE06-D3(BJ) and RPBE (under 1%), and by 0.031 eV in rev-vdW-DF2 (3%). In the 38 quickest of 64 cases that were repeated whole, r²SCAN+rVV10's values differed by a median 0.013 eV (1%). But three of those searches ended with another path or site, and had values up to fourfold, or 1.5 eV, apart. RPBE has no dispersion term, so can put a state that dispersion binds, as it does a large adsorbed molecule, far too high. The methods' agreement is therefore also counted without it. A value “on a cluster” is a hybrid's on the slab, corrected to the named method on a cluster that is cut from it, and so isn't independent of that hybrid's."], "members": [{"member": "Sn", "note": "Its own record lists a doubt. Its step draws two distant sites together, and its energies may be far lower at a closer pair. In RPBE another of its products lies lower.", "r²SCAN+rVV10": 0.41, "HSE06-D3(BJ)": 0.36, "rev-vdW-DF2": 0.4, "RPBE": 0.01}, {"member": "Ti", "note": "Its own record lists a doubt. Its step draws two distant sites together, and its energies may be far lower at a closer pair.", "r²SCAN+rVV10": 0.55, "HSE06-D3(BJ)": 0.49, "rev-vdW-DF2": 0.46, "RPBE": -0.16}, {"member": "Zr", "note": "Its own record lists a doubt. Its step draws two distant sites together, and its energies may be far lower at a closer pair.", "r²SCAN+rVV10": 0.45, "HSE06-D3(BJ)": 0.34, "rev-vdW-DF2": 0.35, "RPBE": -0.47}], "agreement": {"margin": 0.03, "all methods but RPBE": {"on_each_member's_sign": {"agree": 3, "disagree": 0}, "on_each_pair's_order": {"agree": 2, "disagree": 1}}, "all methods": {"on_each_member's_sign": {"agree": 0, "disagree": 2, "too_close_to_tell": 1}, "on_each_pair's_order": {"agree": 1, "disagree": 2}}, "HSE06-D3(BJ) against r²SCAN+rVV10": {"on_each_member's_sign": {"agree": 3, "disagree": 0}, "on_each_pair's_order": {"agree": 2, "disagree": 0, "too_close_to_tell": 1}, "mean_difference": -0.0733, "mean_absolute_difference_as_percent_of_the_mean_size": 15.6, "mean_absolute_difference_in_changes_between_members_as_percent_of_their_mean_size": 42.9}, "rev-vdW-DF2 against r²SCAN+rVV10": {"on_each_member's_sign": {"agree": 3, "disagree": 0}, "on_each_pair's_order": {"agree": 2, "disagree": 1}, "mean_difference": -0.0667, "mean_absolute_difference_as_percent_of_the_mean_size": 14.2, "mean_absolute_difference_in_changes_between_members_as_percent_of_their_mean_size": 64.3}, "RPBE against r²SCAN+rVV10": {"on_each_member's_sign": {"agree": 0, "disagree": 2, "too_close_to_tell": 1}, "on_each_pair's_order": {"agree": 1, "disagree": 2}, "mean_difference": -0.677, "mean_absolute_difference_as_percent_of_the_mean_size": 144.0, "mean_absolute_difference_in_changes_between_members_as_percent_of_their_mean_size": 371.4}}}]}